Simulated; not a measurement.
{"formula": "W2MoTe4Se2", "space_group": "P-6m2", "property": "spin–orbit splittings at the band edges", "method": {"name": "r²SCAN with spin–orbit coupling", "program": "dft", "known_error": "In our tests on 11 semiconductors with no atom heavier than tellurium, r²SCAN's split-off energies were typically 5% under the measured ones (in Carrier and Wei, arXiv:cond-mat/0403409), while its gaps are usually too narrow, and its spin splittings have had only one test against measurement (Sakano et al., arXiv:1205.3005)."}, "notes": ["The bands, and so the gap, were made self-consistent with spin–orbit coupling, with no atom moved.", "The remaining notes are on the crystal's structure and ground state.", "With spin–orbit coupling a gap in r²SCAN+rVV10 is usually too narrow, so it needn't be nearer the real one than the gap without."], "caution": "The crystal's structure or ground state is in some doubt; see the notes after the results.", "values": {"r²SCAN_gap_without_the_coupling_eV": 0.24, "r²SCAN_gap_with_the_coupling_eV": 0.0}, "structure": {"cell": {"a": 3.457, "c": 21.459}, "sites": [["W", "2g", 0, 0, 0.3161], ["Mo", "1c", "1/3", "2/3", 0], ["Te", "2h", "1/3", "2/3", 0.2307], ["Te", "2h", "1/3", "2/3", 0.4015], ["Se", "2g", 0, 0, 0.075]], "relaxed_in": "r²SCAN+rVV10", "starting_structure": "a calculated one from the Alexandria database"}, "ground_state": {"method": "r²SCAN+rVV10", "program": "dft", "energy_above_hull_meV_per_atom": 76, "magnetic_order": "none"}, "notes_on_the_results": {"notes": ["With the coupling any gap is under 0.05 eV in this functional, so there are no band edges to tell of.", "HSE06 with the coupling keeps a gap, of 0.11 eV.", "The remaining notes are on the crystal's structure and ground state.", "Another structure of this formula, one from the Materials Project in space group P3m1, lies 24 meV per atom below the crystal.", "In r²SCAN+rVV10, a gap as narrow as this crystal's is often half the real one, or less."]}, "run_times": {"this_property": ["r²SCAN single point, 2 runs (9 atoms): 7 s (98 k-points) and 11 s (242 k-points) on 4 vCPUs (AMD EPYC).", "r²SCAN single point with band energies, 2 runs (9 atoms, 162 k-points): 13 s (bands at 18 k-points) and 21 s (bands at 80 k-points) on 4 vCPUs (AMD EPYC).", "r²SCAN+SOC single point with band energies (9 atoms, 128 k-points, with a search for the band edges over many further k-points): 31 s on 16 vCPUs (AMD EPYC).", "Together these used 12 vCPU-minutes."]}}